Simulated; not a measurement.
{"material": "amorphous Fe₇₈B₁₃Cr₉", "nominal_atomic_percent": {"B": 13.0, "Cr": 9.0, "Fe": 78.0}, "how_its_cells_were_made": "The learned potential PET-OMat-S 1.0 cooled 4 melts of about 100 atoms (starting temperature 2500 to 2700 K) at 68 to 74 K/ps, with its pressure corrected to DFT's, to 45% of their starting temperature, and then to 300 K in a few ps. VASP, in r²SCAN at one k-point, with collinear spin from a ferromagnetic start, then relaxed each glass's atoms and volume at 0 K. So fast a quench leaves more disorder than a real glass has, and the composition may really crystallise or unmix.", "cell": "Number 2 of 4. One cell's values scatter about the glass's.", "atoms_in_the_cell": {"B": 14, "Cr": 9, "Fe": 80}, "structure": {"method": "A learned potential's quench, relaxed in r²SCAN by VASP.", "cubic_cell_side_angstrom": 10.482, "positions_angstrom": {"B": [[10.13, 3.12, 2.48], [0.96, 7.97, 3.32], [3.99, 1.48, 5.29], [7.67, 7.99, 7.25], [1.55, 10.45, 7.8], [0.66, 4.09, 5.1], [1.01, 8.62, 8.43], [6.05, 4.62, 9.37], [2.91, 0.17, 8.92], [10.33, 7.12, 6.2], [3.2, 2.62, 2.72], [7.29, 2.66, 7.03], [9.88, 0.09, 5.52], [3.17, 3.09, 8.25]], "Cr": [[4.05, 9.44, 10.26], [2.49, 9.17, 2.26], [7.92, 4.9, 0.17], [3.28, 1.33, 7.25], [5.22, 3.03, 1.16], [10.42, 2.07, 4.57], [1.3, 4.02, 9.2], [2.91, 5.21, 7.6], [7.9, 9.37, 1.39]], "Fe": [[0.09, 4.55, 0.65], [3.31, 0.29, 3.79], [4.03, 4.3, 9.67], [0.51, 9.17, 6.51], [9.63, 7.63, 8.07], [2.7, 6.62, 3.35], [3.79, 7.4, 1.3], [6.12, 0.28, 0.0], [5.25, 0.13, 8.25], [5.45, 5.67, 0.54], [9.3, 3.39, 6.66], [4.25, 9.86, 5.97], [8.8, 8.15, 5.37], [1.49, 1.35, 2.61], [4.09, 0.96, 1.68], [9.41, 1.03, 2.47], [6.78, 1.22, 2.05], [6.76, 4.09, 5.62], [7.56, 2.4, 3.92], [0.81, 6.85, 1.62], [7.61, 4.19, 8.19], [7.17, 6.63, 8.9], [1.07, 6.47, 9.32], [3.06, 8.96, 7.84], [7.65, 9.15, 9.13], [5.82, 1.55, 6.19], [10.43, 1.25, 7.24], [5.3, 9.41, 2.1], [8.4, 5.95, 6.57], [5.44, 2.93, 8.13], [9.16, 4.21, 4.35], [8.3, 10.27, 4.12], [2.06, 0.37, 0.4], [8.2, 1.32, 5.85], [5.97, 8.03, 0.1], [0.21, 1.97, 0.63], [6.67, 4.43, 2.76], [8.79, 9.85, 7.15], [7.44, 6.85, 1.59], [1.82, 8.38, 10.28], [3.99, 1.69, 9.77], [3.93, 7.14, 6.22], [2.4, 5.2, 5.24], [1.73, 0.58, 5.56], [1.3, 4.25, 2.87], [2.52, 2.95, 0.8], [9.52, 5.3, 8.89], [0.33, 5.24, 6.87], [0.15, 6.26, 4.37], [0.09, 9.66, 1.28], [9.35, 7.33, 0.14], [4.51, 8.36, 4.14], [9.25, 5.4, 2.31], [9.41, 2.76, 9.24], [1.51, 3.1, 6.81], [5.45, 5.47, 7.45], [5.02, 2.7, 3.85], [8.6, 0.81, 0.13], [4.14, 3.53, 6.2], [6.66, 9.62, 6.2], [7.78, 6.17, 4.08], [1.7, 7.16, 7.08], [8.41, 3.02, 1.43], [5.5, 8.2, 7.91], [2.52, 5.55, 0.6], [6.32, 7.12, 5.76], [2.2, 8.51, 4.95], [1.51, 1.76, 9.02], [9.36, 7.96, 2.88], [4.84, 5.28, 4.66], [5.78, 0.3, 4.1], [6.86, 2.62, 10.05], [0.34, 9.83, 3.87], [6.93, 8.42, 3.66], [7.63, 1.12, 8.34], [10.3, 10.14, 9.32], [3.84, 4.66, 2.47], [3.94, 6.89, 9.2], [2.48, 2.79, 4.59], [5.47, 6.65, 2.83]]}}, "density": {"method": "The volume that VASP's r²SCAN gave after the learned potential's quench.", "known_error": "Against 31 measured amorphous metals it was 3% high on average, and its root-mean-square error in a change was 9%.", "g_per_cm3": 7.33}}